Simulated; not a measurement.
{"formula": "Rb2LiCl3", "space_group": "Cmcm", "property": "effective masses", "method": {"name": "r²SCAN+rVV10 without spin–orbit coupling or phonons, as the bare bands' conductivity masses, averaged over each edge's carriers at 300 K", "program": "The DFT code and BoltzTraP2 26.3.1", "known_error": "In our tests against HSE06 with spin–orbit coupling, r²SCAN's mean masses were 8% off for the electrons of 12 semiconductors and 13% off for the holes of nine, which were mostly too light."}, "notes": ["A carrier's mass is the harmonic mean over directions.", "The distance to the next band is the least at one k-point, among the states within 0.1 eV of the edge.", "Values are capped at 50 mₑ. A heavier mass is only rough, and the interpolation's noise can make it far too light.", "The remaining notes are on the crystal's structure and ground state.", "The gap of a halide in r²SCAN+rVV10 is typically 25 to 35% too narrow, by our tests."], "structure": {"cell": {"a": 4.025, "b": 22.087, "c": 7.366}, "sites": [["Rb", "4c", 0, 0.0044, 0.25], ["Rb", "4c", 0, 0.8253, 0.25], ["Li", "4c", 0, 0.6512, 0.25], ["Cl", "4c", 0, 0.2092, 0.25], ["Cl", "8f", 0, 0.4132, 0.0039]], "relaxed_in": "r²SCAN+rVV10", "starting_structure": "a calculated one, made by putting other elements into a structure from the Materials Project or the Crystallography Open Database and relaxing it with the learned potential PET-OMat"}, "values": {"electron_mass_mₑ": 0.44, "electron_masses_by_direction_mₑ": {"along c": 0.42, "along a": 0.45, "along b": 0.46}, "electron_density_of_states_mass_mₑ": 0.44, "effective_density_of_conduction_states_at_300_K_per_cm3": 7.2e+18, "conduction_bottom_at": "Γ", "distance_to_the_next_conduction_band_eV": 0.95, "hole_mass_mₑ": 2.2, "hole_masses_by_direction_mₑ": {"along c": 0.74, "along a": 44, "along b": "over 50"}, "hole_density_of_states_mass_mₑ": 9.4, "effective_density_of_valence_states_at_300_K_per_cm3": 7.3e+20, "valence_top_at": "Γ", "distance_to_the_next_valence_band_eV": 0.0}, "ground_state": {"method": "r²SCAN+rVV10", "program": "dft", "energy_above_hull_meV_per_atom": 2, "magnetic_order": "none"}, "notes_on_the_results": {"notes": ["Holes, whose edge lies at Γ: 0.74 mₑ along c, 43.6 along a and 80 along b, with a harmonic mean of 2.16. Their density-of-states mass, with all bands and valleys, is 9.44 mₑ. At the edge's own wavevector, the next band lies 0.06 eV lower. Among the states within 0.1 eV of the edge, that vertical distance falls to zero."]}, "run_times": {"this_property": ["r²SCAN+rVV10 single point with band energies, 5 runs (12 atoms, 36 k-points): from 7 s (bands at 180 k-points) to 29 s (bands at 320 k-points) on 16 vCPUs, summing to 69 s.", "r²SCAN+rVV10 single point with band energies (12 atoms, 36 k-points, bands at 1 k-point): 15 s on 4 vCPUs (Intel Xeon).", "BoltzTraP2, band interpolation and Boltzmann transport (12 atoms, 10 bands, 438 irreducible k-points): 6 s on 4 vCPUs (Intel Xeon).", "Together these used 20 vCPU-minutes."]}}